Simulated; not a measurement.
{"formula": "YPdPt4", "space_group": "F-43m", "property": "plasma frequency and Fermi velocity", "method": {"name": "r²SCAN", "program": "The DFT code and BoltzTraP2 26.3.1", "known_error": "In our tests on 28 metals, its plasma frequencies missed the measured ones by 13% in the median and were mostly too high, most of all in the magnets Fe and FeSn, at 1.7 and 2.6 times the measured."}, "notes": ["BoltzTraP2 interpolated the bands from 73 irreducible k-points. The sums over the Fermi surface are at 300 K, without spin–orbit coupling. The plasma frequency is Drude's, unscreened. All electrons are taken to have one mean free path λ, which isn't calculated. Correlations that make electrons heavier are left out."], "caution": "The crystal's structure or ground state is in some doubt; see the notes after the results.", "values": {"plasma_frequency_eV": 4.06, "rms_fermi_velocity_1e5_m_per_s": 4.49, "resistivity_times_mean_free_path_1e-16_ohm_m2": 14.9}, "structure": {"cell": {"a": 7.479}, "sites": [["Y", "4a", 0, 0, 0], ["Pd", "4c", 0.25, 0.25, 0.25], ["Pt", "16e", 0.6246, 0.6246, 0.6246]], "relaxed_in": "r²SCAN", "starting_structure": "a calculated one from the Open Quantum Materials Database"}, "ground_state": {"method": "r²SCAN", "program": "dft", "energy_above_hull_meV_per_atom": 0, "magnetic_order": "none"}, "notes_on_the_results": {"notes": ["On their own k-mesh, these sums have 0.54 states per eV and atom at the Fermi level.", "The remaining notes are on the crystal's structure and ground state.", "Learned potentials relaxed some other structures of this formula and put them higher, and DFT didn't calculate them, so one may still be lower."]}, "run_times": {"this_property": ["r²SCAN single point with band energies, 3 runs (6 atoms, 432 k-points): from 9 s (bands at 35 k-points) to 36 s (bands at 320 k-points) on 4 vCPUs (AMD EPYC), summing to 60 s.", "BoltzTraP2, band interpolation and Boltzmann transport, 2 runs (6 atoms, 5 bands): 7 s (35 irreducible k-points) and 7 s (73 irreducible k-points) on 4 vCPUs (Intel Xeon).", "Together these used 4.9 vCPU-minutes."]}}